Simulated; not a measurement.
{"formula": "CdMnCr4S8", "space_group": "F-43m", "property": "orbital make-up of the electronic states", "method": {"name": "r²SCAN, with Löwdin's projections of the states", "program": "our DFT code", "known_error": "In our tests on 61 crystals, our DFT code and VASP agreed within 0.05 eV on a centre and 1 point on a share nine times in ten, but another choice of orbitals often changes a share by 10 to 60% of itself, and typically moves a centre by 0.1 eV, or by 0.3 for an early metal's d and 0.7 for a metal's p."}, "notes": ["Our DFT code projects the states on free atoms' orbitals, made orthogonal by Löwdin's method, and our own script averages over energy, so counts and shares are approximate.", "A shell's centre is the mean energy of the middle 80% of its filled states, over all its element's atoms, and its marks are the means around their 10% and 90% points. Its count includes its share of the bonds, so a formally empty shell has one too.", "In our tests against measurement (in arXiv:1505.05245 and arXiv:2007.11150), r²SCAN put the d states of Zn and Cd 1.6 to 3.2 eV too high.", "The shares of the highest filled and the lowest empty state are means over any states that are degenerate with them. Those within 0.3 eV can differ, since a flatter band nearby can outweigh that state.", "The rest of the states lies in shells that aren't named, such as most elements' outer s, or in no orbital, as between the atoms. Most metals' empty p shells aren't projected on, so their neighbours' counts and shares take in part of that weight.", "The remaining notes are on the crystal's structure and ground state.", "r²SCAN can choose the wrong magnetic order, or give one to a crystal that really has none."], "caution": "The crystal's structure or ground state is in some doubt; see the notes after the results.", "structure": {"cell": {"a": 10.188}, "sites": [["Cd", "4a", 0, 0, 0], ["Mn", "4c", 0.25, 0.25, 0.25], ["Cr", "16e", 0.6245, 0.6245, 0.6245], ["S", "16e", 0.3863, 0.3863, 0.3863], ["S", "16e", 0.8597, 0.8597, 0.8597]], "relaxed_in": "r²SCAN", "starting_structure": "a calculated one from the Materials Project"}, "values": {"filled_shells": {"Cd 4d": {"electrons_per_atom": 10.0, "centre_eV": -8.35, "lower_mark_eV": -8.5, "upper_mark_eV": -7.8}, "Mn 3d": {"electrons_per_atom": 5.3, "centre_eV": -2.61, "lower_mark_eV": -4.2, "upper_mark_eV": -0.9}, "Cr 3d": {"electrons_per_atom": 4.7, "centre_eV": -2.19, "lower_mark_eV": -5.3, "upper_mark_eV": -0.9}, "S 3p": {"electrons_per_atom": 4.8, "centre_eV": -3.04, "lower_mark_eV": -5.0, "upper_mark_eV": -1.0}}, "shares_within_0.3_eV_of_the_valence_band_top_percent": {"S 3p": 76, "Mn 3d": 16, "Cr 3d": 4, "Cd 4d": 1, "the rest": 3}, "shares_within_0.3_eV_of_the_conduction_band_bottom_percent": {"Cr 3d": 53, "S 3p": 21, "Mn 3d": 10, "the rest": 17}, "shares_of_the_highest_filled_state_percent": {"S 3p": 81, "Mn 3d": 15, "Cr 3d": 1, "Cd 4d": 1, "the rest": 2}, "shares_of_the_lowest_empty_state_percent": {"Cr 3d": 60, "S 3p": 12, "Mn 3d": 8, "the rest": 20}, "other_spins_edge_below_the_valence_band_top_eV": 0.35, "other_spins_edge_above_the_conduction_band_bottom_eV": 0.01, "top_and_bottom_have_opposite_spins": true}, "ground_state": {"method": "r²SCAN", "program": "our DFT code", "energy_above_hull_meV_per_atom": 3, "magnetic_order": "ferrimagnetic"}, "notes_on_the_results": {"notes": ["Energies are from the valence-band top, and states are counted down to −12 eV, or −17 for Cd 4d, Cr 3d and S 3p. A shell may have gaps between its marks, so its centre is a mean and needn't be a level. Weight in a distant band can pull a mark far out, and the centre too.", "The remaining notes are on the crystal's structure and ground state.", "Without a U, the gap in r²SCAN of a compound with moments on an open d shell can be several times too narrow."]}, "run_times": {"this_property": ["Our DFT code, r²SCAN single point with density of states (14 atoms, 5×5×5 k-mesh, 10×10×10 k-mesh for the density of states, spin-polarised): 71 s on 16 vCPUs (Intel Xeon)."]}}